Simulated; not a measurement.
{"material": "amorphous Fe₆₀Co₂₀P₂₀", "nominal_atomic_percent": {"Co": 20.0, "Fe": 60.0, "P": 20.0}, "how_its_cells_were_made": "The learned potential PET-OMat-S 1.0 cooled 4 melts of about 100 atoms (starting temperature 1500 to 1600 K) at 16 to 18 K/ps, with its pressure corrected to DFT's, to 45% of their starting temperature, and then to 300 K in a few ps. VASP, in r²SCAN at one k-point, with collinear spin from a ferromagnetic start, then relaxed each glass's atoms and volume at 0 K. So fast a quench leaves more disorder than a real glass has, and the composition may really crystallise or unmix.", "cell": "Number 3 of 4. One cell's values scatter about the glass's.", "atoms_in_the_cell": {"Co": 20, "Fe": 60, "P": 20}, "structure": {"method": "A learned potential's quench, relaxed in r²SCAN by VASP.", "cubic_cell_side_angstrom": 10.489, "positions_angstrom": {"Co": [[3.53, 5.2, 3.09], [8.67, 5.74, 8.13], [10.14, 3.39, 0.39], [1.88, 6.63, 4.59], [8.58, 0.1, 7.71], [1.17, 2.89, 4.99], [3.87, 0.14, 6.96], [0.15, 4.32, 7.24], [10.18, 5.38, 2.19], [1.7, 7.7, 10.3], [9.97, 7.56, 0.81], [3.55, 2.13, 5.51], [1.2, 8.98, 3.97], [2.22, 10.05, 1.84], [8.17, 2.09, 0.91], [7.65, 1.43, 5.59], [6.83, 2.09, 7.67], [9.78, 10.42, 5.51], [5.1, 9.26, 4.81], [6.13, 0.65, 3.39]], "Fe": [[7.77, 5.2, 3.73], [7.39, 9.06, 9.26], [4.01, 8.51, 0.92], [4.91, 4.88, 9.55], [10.26, 1.95, 7.06], [0.83, 9.86, 10.22], [7.44, 9.74, 4.96], [1.69, 4.37, 1.31], [8.64, 0.64, 3.04], [5.89, 3.46, 5.83], [7.42, 4.83, 10.21], [3.72, 7.04, 9.1], [6.01, 7.04, 0.27], [5.25, 0.62, 8.92], [7.64, 2.83, 3.53], [3.23, 4.52, 5.43], [8.88, 10.1, 0.28], [4.45, 6.83, 4.95], [9.88, 4.54, 4.7], [0.95, 6.48, 8.1], [9.85, 8.34, 8.84], [7.27, 5.82, 6.04], [10.19, 2.92, 2.74], [2.81, 4.86, 7.85], [3.38, 0.31, 3.93], [2.06, 8.87, 7.99], [1.82, 1.75, 0.62], [1.49, 6.99, 2.16], [8.36, 3.69, 6.28], [0.74, 0.79, 3.47], [5.56, 6.91, 2.64], [2.01, 1.05, 8.37], [0.47, 8.21, 6.21], [4.45, 8.33, 7.24], [1.23, 3.39, 9.17], [10.29, 5.57, 10.02], [8.02, 6.47, 1.67], [8.89, 3.33, 8.8], [3.25, 10.08, 9.81], [2.85, 8.8, 5.55], [8.51, 8.18, 6.71], [4.19, 0.86, 1.51], [2.51, 2.47, 2.99], [1.64, 0.45, 5.86], [7.41, 7.51, 4.12], [3.4, 8.16, 3.18], [10.39, 9.35, 2.05], [6.02, 2.76, 10.04], [3.77, 6.08, 0.99], [4.41, 2.94, 7.77], [4.82, 2.84, 3.62], [3.96, 3.48, 1.12], [9.9, 6.86, 3.98], [4.96, 5.6, 6.99], [7.81, 8.84, 2.14], [6.44, 0.04, 0.76], [5.98, 4.63, 1.79], [6.35, 9.98, 7.13], [6.47, 7.01, 8.32], [10.1, 1.33, 9.43]], "P": [[8.41, 4.17, 1.72], [2.83, 6.77, 6.68], [8.26, 7.04, 9.92], [5.19, 8.82, 9.41], [6.09, 2.21, 1.8], [9.35, 8.98, 3.99], [10.26, 1.1, 1.28], [5.52, 5.02, 4.17], [1.41, 4.65, 3.59], [2.23, 5.44, 9.9], [6.69, 4.34, 7.99], [3.69, 2.01, 9.83], [5.49, 9.22, 2.56], [5.45, 0.99, 5.49], [6.27, 7.84, 6.1], [9.6, 2.13, 4.82], [9.81, 6.17, 6.28], [2.05, 2.95, 6.96], [0.21, 10.15, 7.66], [7.63, 1.07, 9.44]]}}, "density": {"method": "The volume that VASP's r²SCAN gave after the learned potential's quench.", "known_error": "Against 31 measured amorphous metals it was 3% high on average, and its root-mean-square error in a change was 9%.", "g_per_cm3": 7.41}}